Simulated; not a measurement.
{"formula": "MoCo3", "space_group": "P6_3/mmc", "property": "shifts of the vibrations at Γ with pressure", "method": {"name": "harmonic modes at Γ, from force constants by displacements in r²SCAN, in cells with 2% less and more volume, with the shape and atoms relaxed, in the same magnetic order", "program": "The DFT code, with our own scripts for the modes and their slopes", "known_error": "In our only test on a metal, Sb, the slope was nearly twice the measured one, while in 14 insulators without moments, half of 62 measured slopes, all under 10 cm⁻¹ per GPa, were met within 0.4."}, "notes": ["A Grüneisen parameter is −d ln ν/d ln V, and a slope is that times the frequency over the bulk modulus, both at zero pressure and 0 K.", "In our tests, two codes' Grüneisen parameters differed by up to 0.15 for lines above 170 cm⁻¹, and mostly by up to 0.4 for those from 90 to 150, and none under 90 was compared. For a line near 90 cm⁻¹ that pressure softens fast, they were −5.9 and −4.4.", "The magnetic order lowers the symmetry, and so splits some lines. Their means are given.", "The k-points can move a metal's low modes far: in our tests a denser mesh raised one by half in one metal, and made a large imaginary one real in another.", "The remaining notes are on the crystal's structure and ground state.", "r²SCAN puts the magnetic metals Cr, Fe and Co too low in energy beside many of their compounds, so one that has been made can seem unstable, most of all where that element is among its competing phases.", "A non-collinear magnetic order, of which none was calculated, may be lower.", "r²SCAN can give a metal moments that are too large, or that the real one lacks, and can choose the wrong order."], "caution": "Some of these results are doubtful; see the notes after them.", "values": {"highest_mode_slope_cm-1_per_GPa": 2.4, "highest_mode_gruneisen_parameter": 1.9, "least_gruneisen_parameter_of_modes_from_50_cm-1": 0.6, "modes": [{"frequency_cm-1": 131, "symmetry": "E2g", "allowed_in": "Raman", "gruneisen_parameter": 1.9, "slope_cm-1_per_GPa": 1.1, "kinetic_energy_and_motion": "Mo 80%, Co 20%"}, {"frequency_cm-1": 140, "symmetry": "B1g", "allowed_in": "neither Raman nor infrared", "gruneisen_parameter": 0.6, "slope_cm-1_per_GPa": 0.4, "kinetic_energy_and_motion": "Mo 82%, Co 18%"}, {"frequency_cm-1": 175, "symmetry": "A2g", "allowed_in": "neither Raman nor infrared", "gruneisen_parameter": 2.09, "slope_cm-1_per_GPa": 1.6, "kinetic_energy_and_motion": "Co 100%"}, {"frequency_cm-1": 179, "symmetry": "E2g", "allowed_in": "Raman", "gruneisen_parameter": 1.96, "slope_cm-1_per_GPa": 1.6, "kinetic_energy_and_motion": "Co 95%"}, {"frequency_cm-1": 199, "symmetry": "E1g", "allowed_in": "Raman", "gruneisen_parameter": 1.91, "slope_cm-1_per_GPa": 1.7, "kinetic_energy_and_motion": "Co 100%"}, {"frequency_cm-1": 203, "symmetry": "B1u", "allowed_in": "neither Raman nor infrared", "gruneisen_parameter": 3.19, "slope_cm-1_per_GPa": 2.9, "kinetic_energy_and_motion": "Co 100%"}, {"frequency_cm-1": 209, "symmetry": "A2u", "allowed_in": "infrared", "gruneisen_parameter": 1.91, "slope_cm-1_per_GPa": 1.8, "kinetic_energy_and_motion": "Mo 65%, Co 35%"}, {"frequency_cm-1": 213, "symmetry": "E1u", "allowed_in": "infrared", "gruneisen_parameter": 2.02, "slope_cm-1_per_GPa": 1.9, "kinetic_energy_and_motion": "Mo 53%, Co 47%"}, {"frequency_cm-1": 258, "symmetry": "E1u", "allowed_in": "infrared", "gruneisen_parameter": 2.23, "slope_cm-1_per_GPa": 2.5, "kinetic_energy_and_motion": "Co 88%"}, {"frequency_cm-1": 262, "symmetry": "E2u", "allowed_in": "neither Raman nor infrared", "gruneisen_parameter": 1.93, "slope_cm-1_per_GPa": 2.2, "kinetic_energy_and_motion": "Co 100%"}, {"frequency_cm-1": 270, "symmetry": "E2g", "allowed_in": "Raman", "gruneisen_parameter": 2.22, "slope_cm-1_per_GPa": 2.6, "kinetic_energy_and_motion": "Co 85%, Mo 15%"}, {"frequency_cm-1": 273, "symmetry": "B2u", "allowed_in": "neither Raman nor infrared", "gruneisen_parameter": 1.72, "slope_cm-1_per_GPa": 2.1, "kinetic_energy_and_motion": "Co 100%"}, {"frequency_cm-1": 274, "symmetry": "B1g", "allowed_in": "neither Raman nor infrared", "gruneisen_parameter": 1.94, "slope_cm-1_per_GPa": 2.3, "kinetic_energy_and_motion": "Co 82%, Mo 18%"}, {"frequency_cm-1": 286, "symmetry": "A1g", "allowed_in": "Raman", "gruneisen_parameter": 1.9, "slope_cm-1_per_GPa": 2.4, "kinetic_energy_and_motion": "Co 100%"}], "bulk_modulus_GPa": 227, "percent_change_of_axes_for_1_percent_of_volume": {"a": 0.33, "c": 0.34}}, "structure": {"cell": {"a": 5.076, "c": 4.132}, "sites": [["Mo", "2c", "1/3", "2/3", 0.25], ["Co", "6h", 0.8374, 0.6748, 0.25]], "relaxed_in": "r²SCAN", "starting_structure": "a measured one from the Crystallography Open Database"}, "ground_state": {"method": "r²SCAN", "program": "dft", "energy_above_hull_meV_per_atom": 102, "magnetic_order": "antiferromagnetic"}, "notes_on_the_results": {"notes": ["If it's really a metal, free electrons largely hide the infrared lines.", "A separate calculation of its harmonic spectrum, by frozen waves, found no imaginary mode at its own wavevectors.", "The remaining notes are on the crystal's structure and ground state.", "In its magnetic order, a distortion strains the crystal by up to 0.9% and shifts atoms by up to 0.01 Å, which is averaged out in the structure that is given."]}, "run_times": {"this_property": ["r²SCAN relaxation in a fixed cell, 6 runs (16 atoms, 448 k-points, spin-polarised): from 32 s (1 step) to 3.0 min (3 steps) on 16 vCPUs, summing to 8.4 min.", "r²SCAN finite-difference Γ-point phonons with their ground state, 3 runs (16 atoms, 448 k-points, spin-polarised): 23 to 54 min each on 16 vCPUs, summing to 1.7 h.", "Together these used 29 vCPU-hours."]}}